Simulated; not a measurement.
{"formula": "Pt6AgAuB2", "space_group": "P6/mmm", "property": "relaxed structure and formation energy", "method": {"name": "r²SCAN", "program": "our DFT code", "known_error": "On alloys and other crystals with few anions or none in our tests, it missed measured formation enthalpies by 0.05 eV per atom and volumes by 1.5% on average. Its competing phases and elements may have used any of our builds. Put on one zero, their energies agreed within 0.13 meV per atom in nine of ten, but about one magnetic run in fifty ended in another state."}, "notes": ["A learned potential took the relaxation's first steps, and DFT finished it. No distortion of lower symmetry was looked for, except any that an order of spins or orbitals brings, so the crystal may be unstable against one.", "The values with spin–orbit coupling rest on a further run, with no atom moved. All the others leave it out. In our tests on six compounds, our DFT code and VASP differed by 0.01 eV per atom on average in the coupling's effect on the formation energy.", "The hull is built from a list of measured and predicted phases of these elements, in the same method. Most of those were relaxed by a learned potential and then loosely by DFT, which in a few left the potential's cell as it was.", "In our tests the cohesive energies of 22 transition metals missed by 0.4 eV per atom on average, and a compound carries its elements' errors in proportion.", "The states at the Fermi level are averaged over about 0.1 eV.", "Our list of phases has no other structure of this formula, so none was compared."], "caution": "Some of these results are doubtful; see the notes after them.", "values": {"formation_energy_eV_per_atom": -0.21, "energy_above_hull_meV_per_atom": 24, "cohesive_energy_eV_per_atom": 5.49, "band_gap_eV": 0.0, "states_at_fermi_level_per_eV_per_atom": 0.35, "unenhanced_sommerfeld_coefficient_mJ_per_K2_per_mol_of_atoms": 0.82, "density_g_per_cm3": 16.95, "volume_Å3_per_atom": 14.66, "magnetic_order": "none", "formation_energy_with_spin_orbit_eV_per_atom": -0.182, "band_gap_with_spin_orbit_eV": 0.0, "states_at_fermi_level_with_spin_orbit_per_eV_per_atom": 0.35, "dimensions_of_bonding": 3, "is_polar": false, "nearest_neighbours_Å": {"Pt–B": 2.14, "Ag–Au": 2.76}, "neighbours": {"Pt": "2 B at 2.14 Å (97° apart), 6 Pt (1 at 2.67, 4 at 2.77 and 1 at 2.84 Å), 2 Au at 3.08 Å and 2 Ag at 3.11 Å", "Ag": "2 Au at 2.76 Å (180° apart) and 12 Pt at 3.11 Å", "Au": "2 Ag at 2.76 Å (180° apart) and 12 Pt at 3.08 Å", "B": "6 Pt at 2.14 Å [BPt₆ trigonal prism]"}, "lowest_mixture_of_other_formulas": [{"formula": "Pt3AgB", "space_group": "C2/m", "share_of_atoms": 0.5, "formation_energy_eV_per_atom": -0.258, "structure_is_from": "OQMD"}, {"formula": "Pt3AuB", "space_group": "C2/m", "share_of_atoms": 0.5, "formation_energy_eV_per_atom": -0.21, "structure_is_from": "OQMD"}], "energy_above_that_mixture_meV_per_atom": 24}, "structure": {"cell": {"a": 5.542, "c": 5.512}, "sites": [["Pt", "6i", 0.5, 0, 0.2576], ["Ag", "1a", 0, 0, 0], ["Au", "1b", 0, 0, 0.5], ["B", "2c", "1/3", "2/3", 0]], "relaxed_in": "r²SCAN", "before_relaxation": {"source": "a calculated one, made by putting other elements into a structure from the Materials Project or the Crystallography Open Database and relaxing it with the learned potential PET-OMat", "space_group": "P6/mmm", "cell": {"a": 5.562, "c": 5.566}, "sites": [["Pt", "6i", 0.5, 0, 0.2572], ["Ag", "1a", 0, 0, 0], ["Au", "1b", 0, 0, 0.5], ["B", "2c", "1/3", "2/3", 0]]}}, "notes_on_the_results": {"notes": ["In a separate calculation of its elastic constants at 0 K, a strain lowered the structure's energy, so it came out mechanically unstable. These values are for it undistorted.", "The formation energy is relative to fcc Pt, fcc Ag, fcc Au and α-rhombohedral B.", "No lower state came from starting with parallel spins."]}, "run_times": {"relaxation_and_ground_state": ["Our DFT code, r²SCAN single point, 5 runs (10 atoms): from 9 s (4×4×4 k-mesh, spin-polarised) to 16 s (9×9×9 k-mesh) on 4 vCPUs (AMD EPYC), summing to 62 s.", "Our DFT code, r²SCAN relaxation (10 atoms, 7×7×7 k-mesh, 5 steps): 11 s on 4 vCPUs (AMD EPYC).", "Our DFT code, r²SCAN relaxation (10 atoms, 9×9×9 k-mesh, 5 steps): 11 s on 16 vCPUs (AMD EPYC).", "Our DFT code, r²SCAN single point with band energies (10 atoms, 7×7×7 k-mesh, bands at 133 k-points): 9 s on 16 vCPUs (AMD EPYC).", "Our DFT code, r²SCAN single point with density of states (10 atoms, 162 k-points, 1,296-point k-mesh for the density of states): 18 s on 4 vCPUs (AMD EPYC).", "Our DFT code, r²SCAN+SOC single point with density of states (10 atoms, 162 k-points, 1,296-point k-mesh for the density of states): 15 s on 16 vCPUs (AMD EPYC).", "Together these used 15 vCPU-minutes."]}}